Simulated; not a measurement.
{"formula": "Ti3Cu2In2", "space_group": "Cmmm", "property": "plasma frequency and Fermi velocity", "method": {"name": "r²SCAN", "program": "The DFT code and BoltzTraP2 26.3.1", "known_error": "In our tests on 28 metals, its plasma frequencies missed the measured ones by 13% in the median and were mostly too high, most of all in the magnets Fe and FeSn, at 1.7 and 2.6 times the measured."}, "notes": ["The sums over the Fermi surface are at 300 K, without spin–orbit coupling, averaged over magnetic domains. The plasma frequency is Drude's, unscreened. All electrons are taken to have one mean free path λ, which isn't calculated. Correlations that make electrons heavier are left out.", "These are the figures of the magnetic order that is given, and can change much with that order.", "The remaining notes are on the crystal's structure and ground state.", "r²SCAN can give a metal moments that are too large, or that the real one lacks, and can choose the wrong order."], "caution": "Some of these results are doubtful; see the notes after them.", "values": {"plasma_frequency_eV": 2.09, "rms_fermi_velocity_1e5_m_per_s": 2.51, "resistivity_times_mean_free_path_1e-16_ohm_m2": 31.4, "lowest_plasma_frequency_eV": 1.5, "highest_plasma_frequency_eV": 2.92, "resistivity_times_mean_free_path_along_best_axis_1e-16_ohm_m2": 18.2, "resistivity_times_mean_free_path_along_worst_axis_1e-16_ohm_m2": 55.0}, "structure": {"cell": {"a": 4.241, "b": 18.98, "c": 2.915}, "sites": [["Ti", "2a", 0, 0, 0], ["Ti", "4i", 0, 0.1637, 0], ["Cu", "4j", 0, 0.2812, 0.5], ["In", "4j", 0, 0.4192, 0.5]], "relaxed_in": "r²SCAN", "starting_structure": "a calculated one from the Alexandria database"}, "ground_state": {"method": "r²SCAN", "program": "dft", "energy_above_hull_meV_per_atom": 52, "magnetic_order": "antiferromagnetic"}, "notes_on_the_results": {"notes": ["The plasma frequency is 2.92 eV along c, 1.52 along a and 1.50 along b, with a root mean square of 2.09. On their own k-mesh, these sums have 0.45 states per eV and atom at the Fermi level.", "The resistivity times λ is 18.2 × 10⁻¹⁶ Ω m² along c, 44.9 along b and 55.0 along a, with a harmonic mean of 31.4.", "A check of the slopes at some points suggests that the interpolation makes the plasma frequency about 4% too low."]}, "run_times": {"this_property": ["r²SCAN single point with band energies, 50 runs (14 atoms, 360 k-points, spin-polarised): from 30 s (bands at 88 k-points) to 71 s (bands at 503 k-points) on 16 vCPUs (AMD EPYC), summing to 49 min.", "BoltzTraP2, band interpolation and Boltzmann transport, 4 runs (14 atoms): from 3 s (14 bands, 88 irreducible k-points) to 18 s (18 bands, 1,760 irreducible k-points) on 4 vCPUs (AMD EPYC), summing to 32 s.", "BoltzTraP2, band interpolation and Boltzmann transport, 2 runs (14 atoms, 18 bands): 67 s (4,786 irreducible k-points) and 10 min (13,578 irreducible k-points) on 32 vCPUs (AMD EPYC).", "Together these used 19 vCPU-hours."]}}